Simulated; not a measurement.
{"formula": "CeNiIn", "space_group": "P-62m", "property": "altermagnetism and spin splitting", "method": {"name": "r²SCAN", "program": "dft", "known_error": "Its classing of a given order agreed with a second analysis for all 137 antiferromagnets in our tests, so it is as sure as the calculated order and structure."}, "notes": ["The remaining notes are on the crystal's structure and ground state.", "r²SCAN leaves the 4f electron of trivalent Ce at the Fermi level, which can make an insulator a metal. A partly filled 4f shell has several states in r²SCAN, and a calculation can end in one that is up to 0.1 eV per atom above the lowest."], "caution": "The crystal's structure or ground state is in some doubt; see the notes after the results.", "values": {"is_altermagnet": false, "largest_spin_moment_within_a_sphere_μB": 0.83}, "structure": {"cell": {"a": 7.491, "c": 3.922}, "sites": [["Ce", "3f", 0.4171, 0, 0], ["Ni", "1a", 0, 0, 0], ["Ni", "2d", "1/3", "2/3", 0.5], ["In", "3g", 0.7548, 0, 0.5]], "relaxed_in": "r²SCAN", "starting_structure": "a calculated one from the Materials Project"}, "ground_state": {"method": "r²SCAN", "program": "dft", "energy_above_hull_meV_per_atom": 0, "magnetic_order": "antiferromagnetic", "kind_of_order_is_decided_in_this_method": false}, "notes_on_the_results": {"notes": ["In the calculated order, spins are opposed in 2/3 of the Ce–Ce pairs at 3.90 Å and in none at 3.92 Å. The real crystal's pattern can be another.", "It isn't an altermagnet, since a translation takes one spin's atoms to the other's, which makes the two spins' bands the same at every k-point. None of the orders that were searched is one.", "The remaining notes are on the crystal's structure and ground state.", "The magnetic order is undecided, since the lowest states are too close to rank with confidence. Only some starts reach its moments, and DFT often gives such a metal moments that the real one lacks, so this one's may not be real.", "In its magnetic order, a distortion shifts atoms by up to 0.03 Å, which is averaged out in the structure that is given."]}}